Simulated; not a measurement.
{"formula": "Al5C3N", "space_group": "P6_3/mmc", "property": "band gap under pressure", "method": {"name": "r²SCAN, from cells of slightly less and more volume with the shape and atoms relaxed, at 0 K", "program": "dft", "known_error": "In our tests of r²SCAN on nine mostly stiff crystals without moments, the gap's dE/d ln V was on average 1.0 eV from the measured one and its dE/dP 7 meV per GPa, though a soft crystal's error per GPa can be many times that."}, "notes": ["The remaining notes are on the crystal's structure and ground state.", "A measured crystal that otherwise matches it is reported with a distortion to a lower symmetry, which the calculated one lacks.", "The gap in r²SCAN is typically 20 to 30% too narrow, by our tests."], "caution": "Some of these results are doubtful; see the notes after them.", "values": {"gap_slope_with_pressure_meV_per_GPa": 0.3, "gap_slope_with_log_volume_eV": -0.05, "least_direct_gap_slope_with_log_volume_eV": 0.1, "hydrostatic_bulk_modulus_GPa": 180}, "structure": {"cell": {"a": 3.328, "c": 20.804}, "sites": [["Al", "2c", "1/3", "2/3", 0.25], ["Al", "4e", 0, 0, 0.1541], ["Al", "4f", "1/3", "2/3", 0.0479], ["C", "2a", 0, 0, 0], ["C", "4f", "1/3", "2/3", 0.1401], ["N", "2b", 0, 0, 0.25]], "relaxed_in": "r²SCAN", "starting_structure": "a measured one from the Crystallography Open Database"}, "ground_state": {"method": "r²SCAN", "program": "dft", "energy_above_hull_meV_per_atom": 46, "band_gap_eV": 1.84, "magnetic_order": "none"}, "notes_on_the_results": {"notes": ["With 2% less and more volume (steps of 0.02 in ln V), and the shape and atoms relaxed, the pressure changes by +3.74 and −3.46 GPa, which is a bulk modulus of 180 GPa. Each 1% of volume changes a by 0.31% and c by 0.38%.", "The r²SCAN gap changes by +1 meV when squeezed and by −1 meV when stretched, so dE/d ln V is −0.05 eV and dE/dP is 0.3 meV per GPa.", "The least direct gap changes by −3 meV when squeezed and by +1 meV when stretched, so its dE/d ln V is 0.10 eV and its dE/dP is −0.5 meV per GPa. The two sides differ, so that slope is rough.", "A slope of under 1 eV in the volume is within the method's error, so even its sign is unsure.", "The remaining notes are on the crystal's structure and ground state.", "The crystal's relaxation began in space group P6_3mc with 18 atoms in the primitive cell, and ended within 0.03 Å of the higher symmetry of space group P6_3/mmc."]}, "run_times": {"this_property": ["r²SCAN relaxation in a fixed cell, 5 runs (18 atoms, 242 k-points): from 8 s (1 step) to 18 s (5 steps) on 16 vCPUs, summing to 67 s.", "r²SCAN single point with band energies, 3 runs (18 atoms, 98 k-points, bands at 31 k-points): 11 s each on 4 vCPUs (Intel Xeon), summing to 33 s.", "Together these used 20 vCPU-minutes."]}}